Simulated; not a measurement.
{"formula": "Sr2TiRuO6", "space_group": "I4/m", "property": "orbital make-up of the electronic states", "method": {"name": "r²SCAN, with Löwdin's projections of the states", "program": "our DFT code", "known_error": "In our tests on 61 crystals, our DFT code and VASP agreed within 0.05 eV on a centre and 1 point on a share nine times in ten, but another choice of orbitals often changes a share by 10 to 60% of itself, and typically moves a centre by 0.1 eV, or by 0.3 for an early metal's d and 0.7 for a metal's p."}, "notes": ["Our DFT code projects the states on free atoms' orbitals, made orthogonal by Löwdin's method, and our own script averages over energy, so counts and shares are approximate.", "A shell's centre is the mean energy of the middle 80% of its filled states, over all its element's atoms, and its marks are the means around their 10% and 90% points. Its count includes its share of the bonds, so a formally empty shell has one too.", "What a shell has below the lowest energy that is counted, as in the 2s bands of N, O and F, is left out, so its count can be short.", "Energies are from the Fermi level, and states are counted down to −12 eV. A shell may have gaps between its marks, so its centre is a mean and needn't be a level. Weight in a distant band can pull a mark far out, and the centre too.", "Densities of states are of both spins, and are converged to about 5%, except beside narrow peaks and in dips. Those at the Fermi level are averaged over about 0.1 eV, so beside a steep edge they take in its tail.", "The rest of the states lies in shells that aren't named, such as most elements' outer s, or in no orbital, as between the atoms. Most metals' empty p shells aren't projected on, so their neighbours' counts and shares take in part of that weight.", "The empty d shell of Sr is projected on for the shares, and not for the counts.", "The d shell of Sr is wide enough to take in part of the neighbours' states, so its weight at the Fermi level can be too high.", "The remaining notes are on the crystal's structure and ground state.", "Without a U, r²SCAN can turn an insulating oxide or halide with moments into a metal.", "r²SCAN can give a metal moments that are too large, or that the real one lacks, and can choose the wrong order."], "caution": "The crystal's structure or ground state is in some doubt; see the notes after the results.", "structure": {"cell": {"a": 5.53, "c": 7.845}, "sites": [["Sr", "4d", 0, 0.5, 0.25], ["Ti", "2a", 0, 0, 0], ["Ru", "2b", 0, 0, 0.5], ["O", "4e", 0, 0, 0.2487], ["O", "8h", 0.23, 0.2671, 0]], "relaxed_in": "r²SCAN", "starting_structure": "a calculated one from the Open Quantum Materials Database"}, "values": {"filled_shells": {"Ti 3d": {"electrons_per_atom": 2.1, "centre_eV": -4.99, "lower_mark_eV": -6.9, "upper_mark_eV": -1.7}, "Ru 4d": {"electrons_per_atom": 5.8, "centre_eV": -4.37, "lower_mark_eV": -7.0, "upper_mark_eV": -0.6}, "O 2p": {"electrons_per_atom": 5.0, "centre_eV": -4.31, "lower_mark_eV": -6.6, "upper_mark_eV": -2.3}}, "states_at_the_fermi_level_per_eV_per_atom": 0.2, "mean_states_per_eV_per_atom_in_ranges_from_the_fermi_level": {"−1.5 to 0 eV": 0.22, "−0.3 to 0 eV": 0.16, "0 to 0.3 eV": 0.26, "0 to 1.5 eV": 0.14}, "shares_at_the_fermi_level_percent": {"Ru 4d": 61, "O 2p": 26, "Ti 3d": 9, "Sr 4d": 2, "the rest": 2}, "states_at_the_fermi_level_per_eV_per_atom_of_its_element": {"Sr 4d": 0.022, "Ti 3d": 0.17, "Ru 4d": 1.23, "O 2p": 0.086}}, "ground_state": {"method": "r²SCAN", "program": "our DFT code", "energy_above_hull_meV_per_atom": 0, "magnetic_order": "ferromagnetic"}, "notes_on_the_results": {"notes": ["Within 1.5 eV of the Fermi level the density of states, per eV and atom and averaged over about 0.1 eV, is highest (0.33) at +0.35 eV. It stays above half of that from −0.13 to +0.72 eV. Unaveraged, it is under 0.002, as in a gap or a very light band, from about +0.79 to +1.34 eV.", "The remaining notes are on the crystal's structure and ground state.", "The crystal's relaxation began in space group P4_2/n with 40 atoms in the primitive cell, and ended within 0.03 Å of the higher symmetry of space group I4/m.", "The Ru ions lie on a symmetry axis and, by a rough count from the net moment, may have their d level partly filled, and no run started from a Jahn–Teller distortion that alternates from ion to ion. So r²SCAN could have missed a gap that needs such a distortion, or an order of the orbitals or charges.", "The ground state leaves out spin–orbit coupling, which is strong on Ru, and can change or remove the moments, and with them the order and any gap."]}, "run_times": {"this_property": ["Our DFT code, r²SCAN single point with density of states, 2 runs (40 atoms, 5×5×5 k-mesh, 9×9×9 k-mesh for the density of states, spin-polarised): 3.3 to 3.5 min each on 16 vCPUs.", "Of these, the runs added for the analysis of the shells (methods run: r²SCAN) used 53 vCPU-minutes.", "Of these, the runs added for the analysis of the Fermi level (methods run: r²SCAN) used 57 vCPU-minutes.", "A calculation may also rest on runs that weren't added for it."]}}